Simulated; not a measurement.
{"material": "amorphous SiO₂/largely crystalline HfO₂ with an oxide layer of 50% Nb and 50% Ta", "family": "dipole layers between amorphous silica and largely crystalline hafnia", "design": {"dopant": "Nb", "codopant": "Ta", "share": 50}, "added_cations_1e14_per_cm2": {"Nb": 3.63, "Ta": 3.63}, "method": "Learned potentials made this structure. NEP89 quenched the two films, and PET-MAD relaxed them, and then, with every mass set to 25 u, melted the middle of the stack at 5000 K, held it at 3200 K for 4.5 ps, cooled it to 1400 K in 9 ps and then to 100 K, and relaxed it. r²SCAN at 500 eV (PAW, Γ point, dipole correction) then relaxed it for up to 12 steps, towards 0.12 eV/Å. Atoms tagged 0 stayed where the potentials put them, and those tagged 2 moved as one body. The undoped stacks' and crystalline oxides' values were calculated beforehand in the DFT code, with the same PAW files. A threshold shift is the vacuum step of a blank, which is the same stack with a layer of HfO₂, less this stack's.", "check_against_measurements": "This method missed its check: for six elements, differences between mean shifts were 0.32 V off, where 0.25 was allowed and predicting no change gives 0.44. That supports a large change's direction, and not its size. The other quantities are unchecked. No measured shift was compared for Nb.", "limits": "There is no silicon channel, gate metal or fixed charge, and the layer was put at the interface by hand. The potentials have no explicit long-range electrostatics. PET-MAD's energies favour large dipoles more than r²SCAN's do, so it probably exaggerates differences between layers. The slab's free faces can set its gap. The melt's height is fixed by an assumed volume for each oxide, which the added thickness mostly repeats.", "note": "This is one small glass. Its step scatters from glass to glass by 0.6 to 1.2 V, depending on the layer, so only the mean of many is a prediction. A state's shares are as the DFT code divides it among the atoms, and another division would give other shares.", "zero_of_the_shifts": "The blank only adds HfO₂ to HfO₂, which should shift nothing, yet its vacuum step lies 0.26 ± 0.05 V from that of the stack with no layer, for an unknown cause. So the zero of these shifts is unsure by about that much, and those from the blank were mostly more negative than the measured ones. This layer's mean shift is negative from the blank and positive from the stack with no layer, so the calculation doesn't show which way it moves a threshold.", "threshold_shift_of_all_cells_V": {"mean": -0.201, "standard_error": 0.067, "cells": 128, "mean_from_the_stack_with_no_layer": 0.063}, "r2SCAN": {"vacuum_step_hafnia_less_silica_eV": -1.161, "slab_gap_eV": 3.352, "highest_filled_state_shares": {"Si": 0.0, "O": 0.95, "Hf": 0.05, "Nb": 0.0, "Ta": 0.0}, "lowest_empty_state_shares": {"Si": 0.0, "O": 0.3, "Hf": 0.05, "Nb": 0.63, "Ta": 0.01}, "threshold_shift_V": -0.705, "largest_force_left_eV_per_angstrom": 0.115, "dopants": {"Nb": {"effective_coordination_number": 4.83, "oxygen_bond_angstrom": 1.931, "share_of_its_oxygens_on_Si": 0.18, "share_of_its_oxygens_on_Hf": 0.59}, "Ta": {"effective_coordination_number": 5.1, "oxygen_bond_angstrom": 1.947, "share_of_its_oxygens_on_Si": 0.21, "share_of_its_oxygens_on_Hf": 0.68}}, "Si_O_Si_bridges": 42, "oxygens_on_one_Si": 12, "O_O_bonds": 0}, "structure_from_the_learned_potentials": {"cell_angstrom": [10.5, 10.5, 30.0], "elements": "Si O O O O Si O Si O O O O O O O O Si O O O O Si Si O Si Si Si Si O O O O O O O O O Si O O O Si Si O O O Si O Si Si Si Si O O Si O O O O O O O Si Si O O Si Si O Si O O O O O O O Hf O O O O O O Hf Hf Hf Hf Hf Hf Hf O O Hf Hf Hf Hf Hf Hf Hf Hf Hf Hf O O O O O Hf O O O Hf O O Hf O O O O O O O O O O O O O Hf O O Hf O O O O O Hf O O O O O O O O O O O O O O O O Nb O Ta O O O O Ta O Ta Nb Nb O Ta O O Nb", "tags": "0000011001100101111111111000100010000001101111100111010010010100111111102211121211121211122221211111122122122111212211122212221222112222111221121111111111111111111111111111", "positions_angstrom": [[9.438, 1.567, 7.45], [3.667, 6.087, 7.609], [10.252, 8.343, 5.829], [7.912, 2.169, 7.603], [0.241, 3.894, 8.731], [2.017, 5.862, 11.773], [4.838, 9.304, 16.628], [0.986, 3.529, 7.358], [6.335, 0.138, 7.364], [5.762, 5.708, 11.972], [5.988, 1.036, 11.736], [3.45, 8.221, 9.133], [4.907, 9.695, 5.472], [0.967, 1.632, 11.357], [9.073, 8.654, 8.329], [9.217, 2.404, 12.457], [8.457, 3.73, 11.969], [5.06, 3.522, 13.45], [0.972, 5.766, 13.02], [10.484, 0.84, 13.89], [2.72, 7.328, 11.786], [5.987, 7.017, 10.979], [9.324, 10.308, 14.424], [7.977, 4.422, 13.368], [10.341, 5.077, 9.78], [6.342, 1.71, 7.719], [2.511, 9.424, 8.542], [1.383, 8.343, 6.033], [0.799, 9.193, 12.49], [2.467, 2.821, 7.48], [5.47, 8.047, 7.413], [5.261, 2.635, 6.903], [5.412, 0.916, 14.531], [9.355, 0.16, 6.669], [1.267, 4.969, 6.683], [10.402, 2.577, 6.594], [9.43, 6.233, 9.069], [3.481, 10.419, 5.884], [10.253, 1.352, 8.844], [1.706, 10.265, 9.665], [3.206, 4.866, 12.165], [2.72, 5.62, 6.363], [0.934, 4.623, 14.156], [9.491, 4.586, 11.07], [5.925, 1.767, 9.252], [9.682, 7.907, 10.954], [0.231, 1.988, 12.775], [7.583, 8.795, 6.084], [6.082, 9.27, 6.549], [6.003, 2.301, 10.746], [5.23, 2.545, 14.738], [8.841, 7.616, 9.588], [2.229, 6.995, 5.599], [9.69, 10.409, 10.813], [9.071, 9.065, 6.74], [2.196, 9.582, 5.314], [8.781, 9.447, 13.112], [1.453, 8.596, 7.639], [3.56, 4.339, 5.696], [7.375, 7.351, 10.182], [3.37, 10.364, 7.525], [1.261, 5.629, 10.377], [4.518, 7.212, 8.422], [3.714, 2.834, 6.383], [7.335, 8.501, 16.324], [5.666, 5.864, 20.867], [9.812, 9.207, 11.874], [4.751, 4.414, 12.122], [5.139, 6.488, 9.692], [0.44, 0.686, 10.132], [4.783, 3.352, 10.909], [3.457, 1.497, 5.453], [0.318, 9.802, 22.659], [3.822, 2.028, 22.868], [3.427, 10.282, 12.403], [8.054, 0.422, 15.194], [2.214, 8.578, 21.017], [7.321, 0.556, 24.248], [5.63, 0.512, 20.436], [7.317, 9.802, 22.661], [9.14, 0.754, 20.168], [5.439, 3.24, 20.933], [0.963, 6.53, 20.078], [5.569, 6.963, 24.679], [7.404, 4.698, 20.529], [3.82, 0.554, 24.247], [7.469, 9.892, 20.395], [3.562, 10.225, 20.568], [0.279, 10.123, 20.656], [2.069, 8.393, 23.144], [9.07, 3.146, 23.164], [9.068, 4.52, 24.633], [2.071, 1.706, 24.683], [3.37, 4.662, 16.922], [5.57, 8.393, 23.144], [8.997, 2.16, 18.62], [0.288, 4.582, 17.071], [6.584, 10.425, 16.488], [5.314, 10.061, 12.837], [3.904, 4.516, 20.505], [5.64, 2.014, 19.085], [7.319, 5.812, 24.258], [3.819, 5.813, 24.258], [5.786, 8.522, 21.078], [9.069, 6.962, 24.679], [5.568, 9.767, 24.611], [9.088, 8.833, 21.036], [2.067, 4.52, 24.633], [5.57, 3.144, 23.164], [10.396, 3.646, 18.875], [2.213, 0.131, 16.517], [1.955, 2.971, 17.251], [0.319, 5.812, 24.257], [10.222, 0.777, 17.633], [3.817, 4.552, 22.679], [0.32, 0.556, 24.247], [3.997, 8.678, 19.188], [1.912, 5.53, 17.938], [10.034, 4.703, 14.997], [0.318, 4.554, 22.677], [5.569, 4.521, 24.632], [7.32, 4.554, 22.678], [1.895, 0.712, 20.975], [0.32, 2.031, 22.868], [9.072, 9.765, 24.612], [2.068, 6.962, 24.677], [3.727, 6.324, 19.489], [3.82, 7.276, 22.862], [0.318, 7.276, 22.86], [9.07, 8.391, 23.144], [4.336, 3.752, 18.545], [7.325, 0.726, 18.29], [2.071, 3.145, 23.164], [9.07, 1.705, 24.686], [7.319, 7.275, 22.861], [7.321, 2.03, 22.869], [7.296, 3.249, 19.039], [9.024, 3.388, 21.071], [0.1, 4.732, 20.59], [5.572, 1.705, 24.686], [2.07, 9.767, 24.612], [8.994, 3.286, 16.748], [7.504, 5.836, 16.012], [3.815, 9.801, 22.659], [7.294, 3.251, 10.987], [9.464, 8.584, 17.895], [2.023, 8.069, 17.22], [6.565, 3.122, 15.473], [6.99, 8.55, 18.925], [1.094, 3.173, 13.461], [4.206, 6.438, 16.352], [6.736, 6.185, 18.599], [2.034, 8.147, 14.699], [5.181, 1.348, 17.181], [9.599, 6.091, 17.424], [2.538, 8.722, 13.009], [3.929, 2.883, 15.701], [3.168, 1.54, 17.175], [10.181, 9.355, 15.418], [3.521, 1.178, 19.012], [8.918, 5.86, 20.404], [4.343, 8.64, 14.139], [5.487, 7.357, 19.631], [1.903, 4.855, 15.424], [8.036, 7.245, 17.508], [0.354, 9.614, 17.171], [3.597, 8.152, 15.94], [5.664, 8.394, 11.761], [8.068, 4.269, 15.31], [1.171, 9.364, 19.023], [2.073, 3.868, 20.932], [2.148, 7.538, 19.158]]}, "structure_after_r2SCAN": {"cell_angstrom": [10.5, 10.5, 30.0], "elements": "Si O O O O Si O Si O O O O O O O O Si O O O O Si Si O Si Si Si Si O O O O O O O O O Si O O O Si Si O O O Si O Si Si Si Si O O Si O O O O O O O Si Si O O Si Si O Si O O O O O O O Hf O O O O O O Hf Hf Hf Hf Hf Hf Hf O O Hf Hf Hf Hf Hf Hf Hf Hf Hf Hf O O O O O Hf O O O Hf O O Hf O O O O O O O O O O O O O Hf O O Hf O O O O O Hf O O O O O O O O O O O O O O O O Nb O Ta O O O O Ta O Ta Nb Nb O Ta O O Nb", "tags": "0000011001100101111111111000100010000001101111100111010010010100111111102211121211121211122221211111122122122111212211122212221222112222111221121111111111111111111111111111", "positions_angstrom": [[9.438, 1.567, 7.45], [3.667, 6.087, 7.609], [10.252, 8.343, 5.829], [7.912, 2.169, 7.603], [0.241, 3.894, 8.731], [2.17, 5.914, 11.67], [5.168, 9.36, 16.572], [0.986, 3.529, 7.358], [6.335, 0.138, 7.364], [5.839, 5.822, 11.989], [6.116, 1.121, 11.742], [3.45, 8.221, 9.133], [4.907, 9.695, 5.472], [1.039, 1.742, 11.272], [9.073, 8.654, 8.329], [9.407, 2.544, 12.632], [8.631, 3.782, 11.962], [5.188, 3.582, 13.377], [1.169, 5.801, 12.947], [10.754, 0.836, 13.795], [2.924, 7.352, 11.783], [6.021, 7.097, 10.959], [9.564, 10.372, 14.393], [8.076, 4.585, 13.261], [10.427, 5.129, 9.751], [6.342, 1.71, 7.719], [2.511, 9.424, 8.542], [1.383, 8.343, 6.033], [0.936, 9.11, 12.432], [2.467, 2.821, 7.48], [5.47, 8.047, 7.413], [5.261, 2.635, 6.903], [5.626, 1.002, 14.484], [9.355, 0.16, 6.669], [1.267, 4.969, 6.683], [10.402, 2.577, 6.594], [9.43, 6.233, 9.069], [3.481, 10.419, 5.884], [10.253, 1.352, 8.844], [1.732, 10.284, 9.659], [3.323, 4.851, 11.984], [2.72, 5.62, 6.363], [1.174, 4.657, 14.083], [9.684, 4.623, 11.088], [5.986, 1.749, 9.262], [9.712, 7.93, 10.938], [0.434, 2.059, 12.755], [7.583, 8.795, 6.084], [6.082, 9.27, 6.549], [6.194, 2.347, 10.718], [5.447, 2.636, 14.67], [8.866, 7.629, 9.584], [2.229, 6.995, 5.599], [9.784, 10.449, 10.868], [9.071, 9.065, 6.74], [2.196, 9.582, 5.314], [8.96, 9.462, 13.149], [1.453, 8.596, 7.639], [3.56, 4.339, 5.696], [7.398, 7.402, 10.157], [3.37, 10.364, 7.525], [1.361, 5.735, 10.282], [4.518, 7.212, 8.422], [3.714, 2.834, 6.383], [7.676, 8.654, 16.291], [6.044, 6.034, 20.776], [9.93, 9.204, 11.873], [4.887, 4.486, 12.06], [5.165, 6.516, 9.695], [0.487, 0.727, 10.121], [5.051, 3.474, 10.827], [3.457, 1.497, 5.453], [0.681, 10.006, 22.63], [4.185, 2.233, 22.838], [3.498, 10.346, 12.406], [8.333, 0.584, 15.139], [2.614, 8.741, 21.004], [7.684, 0.76, 24.219], [5.99, 0.71, 20.372], [7.68, 10.006, 22.632], [9.43, 0.962, 20.087], [5.788, 3.426, 20.888], [1.3, 6.658, 20.09], [5.932, 7.167, 24.65], [7.762, 4.771, 20.503], [4.183, 0.759, 24.217], [7.819, 10.044, 20.371], [3.964, 10.414, 20.531], [0.588, 10.421, 20.638], [2.432, 8.598, 23.114], [9.433, 3.351, 23.134], [9.431, 4.725, 24.603], [2.434, 1.91, 24.654], [3.604, 4.736, 16.883], [5.933, 8.597, 23.114], [9.281, 2.187, 18.356], [0.523, 4.634, 16.979], [6.85, 10.553, 16.397], [5.393, 10.146, 12.799], [4.241, 4.688, 20.453], [5.957, 2.19, 19.003], [7.682, 6.017, 24.229], [4.182, 6.017, 24.228], [6.106, 8.724, 21.038], [9.432, 7.166, 24.649], [5.931, 9.971, 24.581], [9.466, 9.058, 21.01], [2.43, 4.725, 24.603], [5.934, 3.349, 23.135], [10.646, 3.678, 18.789], [2.612, 0.063, 16.435], [2.234, 2.954, 17.177], [0.682, 6.016, 24.227], [10.583, 0.824, 17.522], [4.18, 4.757, 22.649], [0.683, 0.76, 24.217], [4.342, 8.859, 19.142], [2.135, 5.455, 17.91], [10.251, 4.727, 14.87], [0.681, 4.758, 22.648], [5.932, 4.725, 24.603], [7.683, 4.759, 22.648], [2.29, 0.871, 20.962], [0.683, 2.235, 22.839], [9.435, 9.97, 24.582], [2.431, 7.166, 24.648], [4.012, 6.489, 19.468], [4.183, 7.481, 22.832], [0.681, 7.48, 22.831], [9.433, 8.596, 23.114], [4.644, 3.899, 18.512], [7.627, 0.828, 18.165], [2.434, 3.349, 23.134], [9.433, 1.909, 24.656], [7.682, 7.48, 22.831], [7.684, 2.235, 22.84], [7.646, 3.344, 19.006], [9.388, 3.595, 21.095], [0.444, 4.811, 20.48], [5.935, 1.91, 24.656], [2.434, 9.972, 24.583], [9.214, 3.35, 16.618], [7.76, 5.977, 15.877], [4.178, 10.005, 22.629], [7.564, 3.184, 10.93], [9.822, 8.602, 17.874], [2.27, 8.131, 17.306], [6.788, 3.24, 15.356], [7.406, 8.641, 18.956], [1.373, 3.194, 13.42], [4.348, 6.553, 16.281], [6.862, 6.391, 18.35], [2.207, 8.204, 14.727], [5.48, 1.487, 17.117], [9.855, 6.148, 17.272], [2.674, 8.743, 13.014], [4.167, 2.957, 15.652], [3.46, 1.568, 17.092], [10.412, 9.436, 15.404], [3.847, 1.279, 18.939], [9.234, 5.932, 20.112], [4.502, 8.74, 14.126], [5.811, 7.526, 19.578], [2.126, 4.9, 15.361], [8.317, 7.343, 17.431], [0.68, 9.61, 17.124], [3.805, 8.296, 15.948], [5.712, 8.5, 11.696], [8.285, 4.399, 15.185], [1.432, 9.55, 19.052], [2.42, 4.015, 20.89], [2.456, 7.767, 19.275]]}, "run_times": ["melt and quench of 2 cells with the learned potential PET-MAD, 64 runs (172 atoms): 2,566 to 5,999 s each on 4 vCPUs (AMD EPYC, Intel Xeon).", "r²SCAN relaxation, 128 runs (172 atoms): 135 to 1,030 s each on 16 vCPUs (AMD EPYC, Intel Xeon).", "HSE06 single point, 4 runs (172 atoms): 442 to 1,088 s each on 16 vCPUs (AMD EPYC, Intel Xeon)."]}